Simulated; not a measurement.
{"formula": "Nb4V2Zn3C3", "space_group": "C2/c", "property": "orbital make-up of the electronic states", "method": {"name": "r²SCAN, with Löwdin's projections of the states", "program": "our DFT code", "known_error": "In our tests on 61 crystals, our DFT code and VASP agreed within 0.05 eV on a centre and 1 point on a share nine times in ten, but another choice of orbitals often changes a share by 10 to 60% of itself, and typically moves a centre by 0.1 eV, or by 0.3 for an early metal's d and 0.7 for a metal's p."}, "notes": ["Our DFT code projects the states on free atoms' orbitals, made orthogonal by Löwdin's method, and our own script averages over energy, so counts and shares are approximate.", "A shell's centre is the mean energy of the middle 80% of its filled states, over all its element's atoms, and its marks are the means around their 10% and 90% points. Its count includes its share of the bonds, so a formally empty shell has one too.", "In our tests against measurement (in arXiv:1505.05245 and arXiv:2007.11150), r²SCAN put the d states of Zn and Cd 1.6 to 3.2 eV too high.", "Energies are from the Fermi level, and states are counted down to −17 eV. A shell may have gaps between its marks, so its centre is a mean and needn't be a level. Weight in a distant band can pull a mark far out, and the centre too.", "Densities of states are of both spins, and are converged to about 5%, except beside narrow peaks and in dips. Those at the Fermi level are averaged over about 0.1 eV, so beside a steep edge they take in its tail.", "The rest of the states lies in shells that aren't named, such as most elements' outer s, or in no orbital, as between the atoms. Most metals' empty p shells aren't projected on, so their neighbours' counts and shares take in part of that weight."], "values": {"filled_shells": {"Nb 4d": {"electrons_per_atom": 4.3, "centre_eV": -2.92, "lower_mark_eV": null, "upper_mark_eV": -0.5}, "V 3d": {"electrons_per_atom": 3.9, "centre_eV": -2.24, "lower_mark_eV": -6.0, "upper_mark_eV": -0.4}, "Zn 3d": {"electrons_per_atom": 9.9, "centre_eV": -6.99, "lower_mark_eV": -7.3, "upper_mark_eV": -6.7}, "C 2p": {"electrons_per_atom": 3.2, "centre_eV": -4.52, "lower_mark_eV": -5.9, "upper_mark_eV": -3.0}}, "states_at_the_fermi_level_per_eV_per_atom": 0.37, "mean_states_per_eV_per_atom_in_ranges_from_the_fermi_level": {"−1.5 to 0 eV": 0.65, "−0.3 to 0 eV": 0.44, "0 to 0.3 eV": 0.35, "0 to 1.5 eV": 0.52}, "shares_at_the_fermi_level_percent": {"Nb 4d": 51, "V 3d": 39, "C 2p": 2, "Zn 3d": 1, "the rest": 7}, "states_at_the_fermi_level_per_eV_per_atom_of_its_element": {"Nb 4d": 0.58, "V 3d": 0.87, "Zn 3d": 0.012, "C 2p": 0.027}}, "structure": {"cell": {"a": 9.192, "b": 5.307, "c": 13.642, "beta": 102.98}, "sites": [["Nb", "8f", 0.1144, 0.0806, 0.0929], ["Nb", "8f", 0.2176, 0.0849, 0.4071], ["V", "8f", 0.0589, 0.4153, 0.9221], ["Zn", "4e", 0, 0.8681, 0.25], ["Zn", "8f", 0.1427, 0.4407, 0.249], ["C", "4c", 0.25, 0.25, 0], ["C", "8f", 0.0812, 0.2561, 0.5001]], "relaxed_in": "r²SCAN", "starting_structure": "a calculated one from the Open Quantum Materials Database"}, "ground_state": {"method": "r²SCAN", "program": "our DFT code", "energy_above_hull_meV_per_atom": 74, "magnetic_order": "none"}, "notes_on_the_results": {"notes": ["Part of Nb 4d lies far down, among the s bands, which pull its lower mark down to −7.5 eV, so that isn't given as a value.", "Within 1.5 eV of the Fermi level the density of states, per eV and atom and averaged over about 0.1 eV, is highest (0.83) at −1.35 eV. It stays above half of that from −2.18 to −0.08 eV, which reaches beyond those 1.5 eV. Within 1.5 eV of the Fermi level it is lowest (0.34) at +0.25 eV."]}, "run_times": {"this_property": ["Our DFT code, r²SCAN single point with density of states (24 atoms, 8×8×8 k-mesh, 15×15×15 k-mesh for the density of states): 12 min on 16 vCPUs (Intel Xeon)."]}}